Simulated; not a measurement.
{"formula": "Al2Se3", "space_group": "Cc", "property": "Seebeck coefficient against doping and temperature", "of": {"carriers": "holes"}, "method": {"name": "Boltzmann equation at a constant relaxation time, on HSE06's bands with spin–orbit coupling, as our own script fitted them to its levels and r²SCAN's", "program": "The DFT code and BoltzTraP2 26.3.1"}, "notes": ["BoltzTraP2 interpolated the bands from 372 k-points that symmetry leaves distinct, and misses further points near the edges by about 1 meV.", "Each mass is that of one parabolic band with as many holes and the same conductivity or Seebeck coefficient.", "The values without an axis are for grains of all orientations side by side. In so low a symmetry the axes are the conductivity's principal ones, which are found anew at each doping and temperature.", "While one sign of carrier conducts, the coefficient depends on how the relaxation time changes with energy, and not on its length. The second set of values has scattering in proportion to the density of states, which in doped crystals missed measurements by more, nearly always falling short, and sometimes had the wrong sign.", "The highest power factor is sought among the dopings of 10¹⁷ to 10²¹ per cm³ that give the coefficient the carriers' own sign, and leave the Fermi level within 0.5 eV of the gap.", "Doping only moves the Fermi level in the static crystal's bands, which is crude at 10²¹ per cm³. Phonon drag and polarons are left out, and whether the crystal can be so doped or so heated isn't calculated.", "The remaining notes are on the crystal's structure and ground state.", "The gap in r²SCAN is typically 20 to 30% too narrow, by our tests."], "caution": "Some of these results are doubtful; see the notes after them.", "structure": {"cell": {"a": 11.824, "b": 6.78, "c": 7.392, "beta": 121.09}, "sites": [["Al", "4a", 0, 0.0657, 0], ["Al", "4a", 0.1589, 0.4035, 0.4879], ["Se", "4a", 0.0292, 0.4139, 0.1035], ["Se", "4a", 0.2021, 0.0889, 0.6288], ["Se", "4a", 0.3628, 0.4112, 0.1152]], "relaxed_in": "r²SCAN", "starting_structure": "a measured one from the Crystallography Open Database"}, "values": {"net_doping_per_cm3": [1e+18, 1e+19, 1e+20, 1e+21], "seebeck_coefficient_microvolt_per_K": {"300 K": [608, 410, 218, 66], "600 K": [689, 491, 295, 113], "900 K": [730, 531, 334, 141]}, "seebeck_coefficient_with_scattering_by_density_of_states_microvolt_per_K": {"300 K": [558, 361, 172, 40], "600 K": [647, 449, 255, 95], "900 K": [703, 505, 309, 134]}, "seebeck_coefficient_by_axis_microvolt_per_K": {"best conducting": {"300 K": [610, 412, 220, 71], "600 K": [694, 496, 300, 120], "900 K": [736, 537, 340, 148]}, "second": {"300 K": [592, 394, 201, 39], "600 K": [662, 464, 266, 76], "900 K": [697, 498, 300, 104]}, "third": {"300 K": [620, 422, 228, 51], "600 K": [679, 481, 282, 81], "900 K": [705, 507, 308, 104]}}, "conductivity_over_relaxation_time_1e18_per_ohm_m_s": {"300 K": [0.022, 0.22, 2.2, 17], "600 K": [0.019, 0.19, 1.8, 15], "900 K": [0.016, 0.16, 1.6, 14]}, "conductivity_over_relaxation_time_by_axis_1e18_per_ohm_m_s": {"best conducting": {"300 K": [0.053, 0.53, 5.1, 42], "600 K": [0.045, 0.45, 4.4, 39], "900 K": [0.04, 0.4, 3.9, 36]}, "second": {"300 K": [0.0096, 0.096, 0.9, 5.3], "600 K": [0.0067, 0.067, 0.64, 4.3], "900 K": [0.005, 0.05, 0.48, 3.6]}, "third": {"300 K": [0.005, 0.05, 0.5, 4.1], "600 K": [0.0042, 0.042, 0.41, 3.2], "900 K": [0.0033, 0.033, 0.33, 2.6]}}, "fermi_level_below_the_valence_band_top_eV": {"300 K": [-0.12, -0.06, 0.01, 0.13], "600 K": [-0.3, -0.18, -0.05, 0.11], "900 K": [-0.5, -0.32, -0.13, 0.08]}, "conductivity_mass_in_electron_masses": {"300 K": [1.3, 1.3, 1.3, 1.7], "600 K": [1.5, 1.5, 1.5, 1.8], "900 K": [1.8, 1.8, 1.8, 2.0]}, "seebeck_mass_in_electron_masses": {"300 K": [2.4, 2.4, 2.4, 2.2], "600 K": [2.3, 2.3, 2.3, 2.1], "900 K": [2.1, 2.1, 2.1, 1.9]}, "highest_power_factor_over_relaxation_time_1e10_W_per_m_K2_s": {"300 K": 11, "600 K": 23, "900 K": 30}, "doping_at_that_power_factor_per_cm3": {"300 K": 2e+20, "600 K": 5e+20, "900 K": 6e+20}, "seebeck_coefficient_at_that_power_factor_microvolt_per_K": {"300 K": 156, "600 K": 170, "900 K": 179}, "gap_of_these_bands_eV": 2.88}, "ground_state": {"method": "r²SCAN", "program": "dft", "energy_above_hull_meV_per_atom": 0, "magnetic_order": "none"}, "notes_on_the_results": {"notes": ["The bands are r²SCAN's, corrected by a fit to HSE06's own levels at 39 k-points. Near the edges the fit misses a point that is left out of it by about 2 meV, on average.", "The bands have a gap of 2.88 eV, against a gap of 2.51 eV in r²SCAN with spin–orbit coupling.", "Within 0.3 eV of their top, the valence bands have maxima at Γ (one valley)."], "on_the_method": {"known_error": "In our only tests with gaps over 1 eV in r²SCAN, on three oxides and TiCoSb, whose gaps reach 2.2 eV, it fell short of all 14 measured coefficients, typically by a third."}}, "run_times": {"this_property": ["r²SCAN+SOC single point with band energies, 7 runs (10 atoms, 36 k-points): from 12 s (bands at 8 k-points) to 55 s (bands at 108 k-points) on 16 vCPUs (AMD EPYC), summing to 3.9 min.", "Gaussian-process model of a hybrid's correction to the bands, 3 runs: 1 to 2 s each on 4 vCPUs (Intel Xeon), summing to 5 s.", "HSE06+SOC single point with band energies, 2 runs (10 atoms, 16 k-points, light settings): 4.1 min (bands at 14 k-points) and 4.8 min (bands at 18 k-points) on 16 vCPUs (AMD EPYC).", "BoltzTraP2, band interpolation and Boltzmann transport (10 atoms, 16 bands, 372 irreducible k-points): 6 s on 4 vCPUs (Intel Xeon).", "BoltzTraP2, band interpolation and search for valleys (10 atoms, 16 bands, 372 irreducible k-points): 3 s on 4 vCPUs (Intel Xeon).", "Together these used 3.4 vCPU-hours."]}}